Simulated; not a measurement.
{"formula": "AgCuAl2Te4", "space_group": "I-4", "property": "point defect", "of": {"defect": "Ag vacancy"}, "method": {"name": "HSE06 supercell at one k-point, with the atoms held where r²SCAN+rVV10 left them after a search in PBEsol, and corrected for its size", "program": "VASP 6.6.1, with our DFT code for the band gap and the permittivities, and pydefect 0.10.1 for the correction", "known_error": "This sort of defect wasn't checked systematically, but donors' levels deeper than 0.1 eV were 0.3 eV from measured ones on average, and anion vacancies' 0.5 eV."}, "notes": ["Charges from +1 to −1 were calculated, in a supercell of 48 atoms whose images lie 11.5 Å apart. There, at one mean-value k-point, away from Γ, VASP relaxed six defect structures with PBEsol, and then, with r²SCAN+rVV10, the best at each charge that the defect held. A relaxation stops, often at its first step in the second functional, once it is predicted to gain under 4 meV more in the first or 8 meV in the second, and that gain is counted. One that runs out of steps may have up to 50 meV left. The size correction (after Kumagai and Oba) uses a static permittivity of 9.7 to 9.9 by axis.", "A shallow level's depth isn't the hybrid's own, since the model takes its mass and permittivity from the study in r²SCAN.", "The remaining notes are on the crystal's structure and ground state.", "r²SCAN+rVV10 puts Cu's and Ag's filled d levels too high, so such a compound's gap is typically 0.6 to 1.1 eV too narrow, and can close.", "With spin–orbit coupling a gap in r²SCAN+rVV10 is usually too narrow, so it needn't be nearer the real one than the gap without."], "caution": "Some of these results are doubtful; see the notes after them.", "values": {"host_band_gap_eV": 2.12, "stable_charges": [0, -1], "transition_levels": [{"charges": "0/-1", "above_valence_band_eV": 0.08, "below_conduction_band_eV": 2.04, "kind": "shallow acceptor"}]}, "structure": {"cell": {"a": 6.16, "c": 12.05}, "sites": [["Ag", "2a", 0, 0, 0], ["Cu", "2c", 0, 0.5, 0.25], ["Al", "2b", 0, 0, 0.5], ["Al", "2d", 0, 0.5, 0.75], ["Te", "8g", 0.2372, 0.2445, 0.3692]], "relaxed_in": "r²SCAN+rVV10", "starting_structure": "a calculated one from the Open Quantum Materials Database"}, "ground_state": {"method": "r²SCAN+rVV10", "program": "our DFT code", "energy_above_hull_meV_per_atom": 7, "magnetic_order": "none"}, "notes_on_the_results": {"notes": ["VASP then ran HSE06 on two of the defect's structures and on the perfect cell, with the atoms held. Those are the states that were stable in r²SCAN or might become so, and the hybrid hasn't tested any other charge. The valence-band top is the perfect cell's highest level, moved by r²SCAN's step from its k-point to the true top, and the gap of 2.1 eV is HSE06's by our DFT code. These values leave out spin–orbit coupling, which narrows the ground state's gap by 0.14 eV.", "As the Fermi level rises through the gap, the defect's charge goes from 0 to −1. (0/−1) is shallow: no deeper state of its hole was found, and a hydrogen-like model with a calculated band mass of 0.55 free-electron masses binds it by roughly 0.078 eV. No positive state was found to be stable in the gap.", "Counting from the valence-band top, the study from r²SCAN+rVV10's energies, in the same gap, has (0/−1) shallow, about 0.078 eV from the valence-band top by a hydrogen-like model.", "At a charge of −1, its 4 nearest Te (at first 2.75 Å away) move about 0.2 Å inwards.", "In HSE06 some of the charge is in a band at a charge of 0, so that state is left out.", "These further numbers aren't settled. A state at a charge of 0 isn't counted, since some of the charge is in a band. If it is counted, then by HSE06's own states, at 0 and −1, (0/−1) lies 0.05 eV above the valence-band top. The energy of so spread a hole depends on the cell. At its one k-point, the perfect crystal's highest filled level lies 0.19 eV below the valence-band top, and the hole gains up to 0.10 eV by exchange with itself."]}, "run_times": {"this_property": ["Our DFT code, r²SCAN single point, 2 runs (8 atoms): 10 s (36 k-points) and 19 s (200 k-points) on 4 vCPUs (AMD EPYC).", "Our DFT code, r²SCAN single point with band energies, 3 runs (8 atoms): from 14 s (36 k-points, bands at 18 k-points) to 20 s (36 k-points, bands at 62 k-points) on 4 vCPUs (AMD EPYC), summing to 48 s.", "Our DFT code, HSE06 single point with band energies (8 atoms, 4×4×4 k-mesh, bands at 2 k-points): 80 s on 16 vCPUs (AMD EPYC).", "Our DFT code, r²SCAN DFPT Γ-point phonons, permittivity and Born charges with their ground state (8 atoms, 75 k-points, 6×6×6 k-mesh for the density and further k-points of its own for the field's response): 62 s on 16 vCPUs (AMD EPYC).", "pydefect, finite-size charge corrections, 6 runs: 2 to 3 s each on 4 vCPUs (AMD EPYC), summing to 15 s.", "Its runs, timed or not, include those on the perfect crystal, and the semilocal search for the defect's structures."]}}